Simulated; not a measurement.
{"formula": "Sn6As2TeSe3", "space_group": "C2/m", "property": "orbital make-up of the electronic states", "method": {"name": "r²SCAN+rVV10, with Löwdin's projections of the states", "program": "our DFT code", "known_error": "In our tests on 61 crystals, our DFT code and VASP agreed within 0.05 eV on a centre and 1 point on a share nine times in ten, but another choice of orbitals often changes a share by 10 to 60% of itself, and typically moves a centre by 0.1 eV, or by 0.3 for an early metal's d and 0.7 for a metal's p."}, "notes": ["Our DFT code projects the states on free atoms' orbitals, made orthogonal by Löwdin's method, and our own script averages over energy, so counts and shares are approximate.", "A shell's centre is the mean energy of the middle 80% of its filled states, over all its element's atoms, and its marks are the means around their 10% and 90% points. Its count includes its share of the bonds, so a formally empty shell has one too.", "Energies are from the Fermi level, and states are counted down to −17 eV. A shell may have gaps between its marks, so its centre is a mean and needn't be a level. Weight in a distant band can pull a mark far out, and the centre too.", "Densities of states are of both spins, and are converged to about 5%, except beside narrow peaks and in dips. Those at the Fermi level are averaged over about 0.1 eV, so beside a steep edge they take in its tail.", "The rest of the states lies in shells that aren't named, such as most elements' outer s, or in no orbital, as between the atoms.", "These states are calculated without spin–orbit coupling, which would split Se 4p, Sn 5p and Te 5p."], "values": {"filled_shells": {"Sn 5s": {"electrons_per_atom": 1.8, "centre_eV": -6.2, "lower_mark_eV": -9.7, "upper_mark_eV": -0.9}, "Sn 5p": {"electrons_per_atom": 1.9, "centre_eV": null, "lower_mark_eV": null, "upper_mark_eV": -0.9}, "As 4s": {"electrons_per_atom": 1.7, "centre_eV": -10.71, "lower_mark_eV": -12.0, "upper_mark_eV": -5.6}, "As 4p": {"electrons_per_atom": 3.7, "centre_eV": -3.03, "lower_mark_eV": -7.3, "upper_mark_eV": -0.7}, "Te 5s": {"electrons_per_atom": 1.7, "centre_eV": -11.59, "lower_mark_eV": -12.5, "upper_mark_eV": -6.9}, "Te 5p": {"electrons_per_atom": 4.3, "centre_eV": -3.21, "lower_mark_eV": -7.0, "upper_mark_eV": -0.9}, "Se 4p": {"electrons_per_atom": 4.4, "centre_eV": -3.29, "lower_mark_eV": -6.6, "upper_mark_eV": -1.0}}, "states_at_the_fermi_level_per_eV_per_atom": 0.4, "mean_states_per_eV_per_atom_in_ranges_from_the_fermi_level": {"−1.5 to 0 eV": 0.44, "−0.3 to 0 eV": 0.52, "0 to 0.3 eV": 0.33, "0 to 1.5 eV": 0.21}, "shares_at_the_fermi_level_percent": {"Sn 5s": 24, "Sn 5p": 23, "Se 4p": 23, "As 4p": 18, "Te 5p": 6, "As 4s": 1, "the rest": 4}, "states_at_the_fermi_level_per_eV_per_atom_of_its_element": {"Sn 5s": 0.19, "Sn 5p": 0.19, "As 4s": 0.022, "As 4p": 0.44, "Te 5s": 0.018, "Te 5p": 0.3, "Se 4p": 0.37}}, "structure": {"cell": {"a": 18.421, "b": 4.167, "c": 8.449, "beta": 103.26}, "sites": [["Sn", "4i", 0.1738, 0, 0.0972], ["Sn", "4i", 0.1737, 0, 0.5746], ["Sn", "4i", 0.4948, 0, 0.7337], ["As", "4i", 0.3334, 0, 0.6654], ["Te", "2a", 0, 0, 0], ["Se", "2c", 0, 0, 0.5], ["Se", "4i", 0.334, 0, 0.1652]], "relaxed_in": "r²SCAN+rVV10", "starting_structure": "a calculated one from the Alexandria database"}, "ground_state": {"method": "r²SCAN+rVV10", "program": "our DFT code", "energy_above_hull_meV_per_atom": 67, "magnetic_order": "none"}, "notes_on_the_results": {"notes": ["Part of Sn 5p lies far down, among the s bands, which pull its lower mark down to −12.0 eV, and can pull its centre too, which comes out at −4.14 eV, so neither is given as a value.", "Within 1.5 eV of the Fermi level the density of states, per eV and atom and averaged over about 0.1 eV, is highest (0.62) at the upper end of that range. Within 1.5 eV of the Fermi level it is lowest (0.014) at +0.85 eV."]}, "run_times": {"this_property": ["Our DFT code, r²SCAN+rVV10 single point with density of states (12 atoms, 405 k-points, 2,048-point k-mesh for the density of states): 2.1 min on 16 vCPUs (AMD EPYC)."]}}